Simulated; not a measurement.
{"title": "Cl* + H* → HCl(g), at the two atoms of one dimer (Ge–Cl and Ge–H) on otherwise H-covered Ge(001)-2×1", "sort": "recombinative desorption", "process": "epitaxy on Ge from the vapour, or its doping, pretreatment or contamination", "equation": "Cl* + H* → HCl(g)", "surface": "H-covered Ge(001)-2×1: rows of dimers, eight to a cell. Each dangling bond bears H, except at the reacting site. The site is the two atoms of one dimer (Ge and Ge), of which the first bears Cl and the second H. In the equation, * marks a group on the surface.", "series": [{"series": "recombinative desorption, as the crystal changes (reaction: Cl* + H* → HCl(g); face: (001)-2×1; cover of the other sites: H; site: the two atoms of one dimer)", "what_changes": "the crystal", "here": "Ge, at the two atoms of one dimer (Ge–Cl and Ge–H)"}, {"series": "recombinative desorption, as the reaction changes (crystal: Ge; face: (001)-2×1; cover of the other sites: H; site: the two atoms of one dimer)", "what_changes": "the reaction", "here": "Cl* + H* → HCl(g), at the two atoms of one dimer (Ge–Cl and Ge–H)"}, {"series": "recombinative desorption, as the cover of the other sites changes (reaction: Cl* + H* → HCl(g); crystal: Ge; face: (001)-2×1; at the two atoms of one dimer (Ge–Cl and Ge–H))", "what_changes": "the cover of the other sites", "here": "H"}, {"series": "recombinative desorption, as the crystal changes (reaction: Cl* + H* → HCl(g); face: (001)-2×1; cover of the other sites: H; strain: that of growth on Ge; at the two atoms of one dimer (Ge–Cl and Ge–H))", "what_changes": "the crystal", "here": "Ge"}, {"series": "recombinative desorption, as the face changes (reaction: Cl* + H* → HCl(g); crystal: Ge; cover of the other sites: H)", "what_changes": "the face", "here": "(001)-2×1, at the two atoms of one dimer (Ge–Cl and Ge–H)"}, {"series": "recombinative desorption, as the site changes (reaction: Cl* + H* → HCl(g); crystal: Ge; face: (001)-2×1; cover of the other sites: H)", "what_changes": "the site", "here": "at the two atoms of one dimer (Ge–Cl and Ge–H)"}, {"series": "recombinative desorption, as the site's atoms change (reaction: Cl* + H* → HCl(g); crystal: Ge; face: (001)-2×1; cover of the other sites: H; site: the two atoms of one dimer)", "what_changes": "the site's atoms", "here": "at the two atoms of one dimer (Ge–Cl and Ge–H)"}, {"series": "recombinative desorption, as the strain changes (reaction: Cl* + H* → HCl(g); crystal: Ge; face: (001)-2×1; cover of the other sites: H; at the two atoms of one dimer (Ge–Cl and Ge–H))", "what_changes": "the strain", "here": "none"}, {"series": "recombinative desorption, as the top layers change (reaction: Cl* + H* → HCl(g); crystal: Ge; face: (001)-2×1; cover of the other sites: H; site: the two atoms of one dimer)", "what_changes": "the top layers", "here": "the crystal's own, at the two atoms of one dimer (Ge–Cl and Ge–H)"}], "method": {"slab": "The slab has 7 atomic layers, and was built at the bulk's r²SCAN+rVV10 lattice constants. Its lowest two layers are held, as is the underside's ending of H. The top's reconstruction and cover were chosen, and weren't tested against others. For this record DFT relaxed all but the 64 held atoms of the slab's 160 (Ge₁₁₂H₄₇Cl), in a periodic cell of 16.00 by 16.00 Å at 90° (2.56 nm²) that is 25 Å high.", "dft": "Plane-wave PAW DFT in our DFT code, with a cutoff of 510 eV (around which the plane waves fade out), the single k-point (0.25, 0.25), Gaussian smearing of 0.02 eV and a dipole correction. Each gas is one molecule in a box, at the same cutoff. Structures were converged on r²SCAN+rVV10's own forces, to 0.03 eV/Å unless a doubt says otherwise, by our optimiser, in which a learned potential only chooses the next point. Each energy is then a single point with a search for lower electronic states, magnetic ones included. The values in HSE06-D3(BJ), rev-vdW-DF2 and RPBE are such single points on r²SCAN+rVV10's structures, and not those methods' own minima or saddles. RPBE has no dispersion term, so can put a state that dispersion binds, as it does a large adsorbed molecule, far too high.", "search": "Paths were searched with the potential PET-MAD (PET-MAD-S 1.6, learned from r²SCAN without spin), with D3(BJ) added. From 3 choices of reacting atoms it relaxed 189 poses with the bonds half made, tried to climb from 3 of them to saddles, and drove the bonds from 20 other starts, and found 23 paths, repeats included. 2 of the lowest paths were then tried in DFT. The record gives one that runs downhill from the gas if there is one, and otherwise the lowest, preferring those without side reactions. A lower path, or another reaction altogether, may exist.", "clusters": "A value “on a cluster” is the slab's in HSE06-D3(BJ), plus the named method's less HSE06-D3(BJ)'s on H13ClGe9, which is cut from each structure around the reacting atoms, with H on its 12 cut bonds. A gas is its own cluster. Those runs are our DFT code's, all-electron and scalar-relativistic, with the functionals in x2c-TZVPPall with added diffuse functions, and with no counterpoise correction. Whatever the cluster leaves out, such as most of a molecule's binding by dispersion, stays the hybrid's. As a test of the cut, the change from r²SCAN+rVV10 to HSE06-D3(BJ) in the reaction energy differs by 0.00 eV between cluster and slab, or 0% of that value.", "zero_point_terms": "They are harmonic, from the vibrations of 8 atoms at and around the reacting bonds, with all the others held. Each is for r²SCAN+rVV10's own states, and needn't suit a method whose value is between others."}, "known_errors": ["This sort of step missed our check against measurements. Against 6 measured barriers to the desorption of H₂ from Si, Ge and diamond, and of HCl and HBr from Ge, with zero-point terms added and the lowest of our mechanisms for each, r²SCAN+rVV10 was off by 0.33 eV on average (15% of their mean size), and too high in 4. On the same structures the error was 0.34 eV (15%) in HSE06-D3(BJ), 0.43 eV (19%) in rev-vdW-DF2, 0.49 eV (21%) in RPBE. Of 8 differences over 0.3 eV between those cases, r²SCAN+rVV10 had the right sign in 8, and was off by 0.63 eV (39%) on average. Most of the references rest on desorption peaks with an assumed prefactor, and are uncertain by about 15%. The largest misses, on diamond, are each for one mechanism. ", "In 94 random steps of this kind, a second search with two to four times the tries found a path more than 0.1 eV lower, or one with no barrier, in 6, where barriers averaged 1.0 eV. Six slower ones hadn't ended, and neither search can find a mechanism that wasn't among its routes.", "On our structures, mostly of non-metals, VASP's single points repeated 133 of r²SCAN+rVV10's barriers to 0.008 eV on average (1% of their mean size), and 159 reaction energies to 0.012 eV (1%). A finer k-mesh moved such values by under 0.01 eV on average (under 1%), and by 0.17 eV at most.", "Energies are electronic ones, extrapolated to no smearing, with no zero-point, thermal or entropy terms and no spin–orbit coupling. They hold for this slab and coverage, and the slab's size wasn't varied for this case."], "doubts": ["Some of these results are doubtful; see the notes after them."], "reacting_bonds": {"site_and_mechanism": "the two groups join and leave", "bonds_to_form": ["Cl160–H159"], "bonds_to_break": ["Ge12–H159"], "pairs_that_the_search_drew_together": ["Ge11–H159"], "bonds_free_to_break_or_stay": ["Ge11–Cl160"]}, "outcome": "No saddle was found. The atoms were dragged into the product's bonding, and fell out of it when they were let go. So as far as it was followed, the step needs only the rise to the products apart. The rest of the way to the gas wasn't calculated.", "values": [{"quantity": "rise with no saddle", "definition": "The energy of the products apart less that of the surface before the step. r²SCAN+rVV10 found no saddle on the way. The other methods didn't test for one.", "eV": {"r²SCAN+rVV10": 2.12, "HSE06-D3(BJ)": 2.08, "rev-vdW-DF2": 1.72, "RPBE": 1.44, "ωB97M-V on a cluster": 2.16}, "agreement": "The slab's 3 methods with dispersion span 0.40 eV, or 19% of r²SCAN+rVV10's value.", "zero_point_term_to_add_eV": {"r²SCAN+rVV10": -0.06}}, {"quantity": "reaction energy", "definition": "The energy of the products apart less that of the surface before the step. It's negative where the step releases energy. The surface after is the lowest of 3 relaxed forms.", "eV": {"r²SCAN+rVV10": 2.12, "HSE06-D3(BJ)": 2.08, "rev-vdW-DF2": 1.72, "RPBE": 1.44, "ωB97M-V on a cluster": 2.16}, "agreement": "The slab's 3 methods with dispersion agree on the sign, and span 0.40 eV, or 19% of r²SCAN+rVV10's value. RPBE, without dispersion, has the same sign as r²SCAN+rVV10.", "zero_point_term_to_add_eV": {"r²SCAN+rVV10": -0.06}}], "states": {"about": "All of these are r²SCAN+rVV10's, unless a key names another method. An atom's number is its place in the cell, and a bonded neighbour is any atom within about 1.3 times the sum of the covalent radii, which at a saddle can be a mere contact. Energies count from the surface before the step, with any arriving gas far away. Stiff vibrations are the harmonic ones above 1300 cm⁻¹, of the atoms around the reacting bonds alone. Bader's charges are left out where their basins were doubtful, and on a slab with covalent bonds between like atoms, where their signs can mislead. Löwdin's are on another scale, and are too positive by the electrons that their orbitals miss, as their mean shows. A slab's gap and edges are those of the whole thin slab at its k-points, surface states and underside included, so they aren't the material's own. Those points omit Γ, so they can overstate even the slab's gap, and serve only to compare states. Where a molecule has no bound empty level, its LUMO is a state of its box. The dipole is the whole cell's, and is positive where its positive end is on top.", "in_order": [{"state": "the surface before the step", "is": "a minimum", "energy_eV": 0.0, "lengths_Å": {"Cl160–H159": 3.8, "Ge12–H159": 1.54, "Ge11–H159": 3.35, "Ge11–Cl160": 2.19}, "stiff_vibrations_per_cm": [2063], "bonded_neighbours_Å": {"Ge11": "Cl160 2.19, Ge23 2.45, Ge27 2.45, Ge12 2.50", "Ge12": "H159 1.54, Ge28 2.45, Ge24 2.45, Ge11 2.50", "H159": "Ge12 1.54", "Cl160": "Ge11 2.19"}, "loewdin_charges_e": {"Ge11": 0.31, "Ge12": 0.09, "H159": -0.01, "Cl160": -0.28, "mean of all atoms": 0.03}, "gap_eV": {"r²SCAN+rVV10": 1.78, "HSE06-D3(BJ)": 2.17}, "band_edges_from_the_vacuum_eV": {"r²SCAN+rVV10": {"highest_filled": -5.26, "lowest_empty": -3.49}, "HSE06-D3(BJ)": {"highest_filled": -5.44, "lowest_empty": -3.27}}, "dipole_e_Å": -0.03}, {"state": "the path's start", "is": "a minimum", "energy_eV": 0.0, "lengths_Å": {"Cl160–H159": 3.8, "Ge12–H159": 1.54, "Ge11–H159": 3.35, "Ge11–Cl160": 2.19}}, {"state": "the path's end", "is": "no minimum, but the point to which the atoms were dragged", "energy_eV": 1.94, "lengths_Å": {"Cl160–H159": 1.28, "Ge12–H159": 3.21, "Ge11–H159": 3.76, "Ge11–Cl160": 4.01}}, {"state": "the surface after the step", "is": "a minimum", "bonded_neighbours_Å": {"Ge11": "Ge23 2.44, Ge27 2.44, Ge12 2.50", "Ge12": "Ge11 2.50, Ge28 2.52, Ge24 2.52"}, "loewdin_charges_e": {"Ge11": 0.21, "Ge12": -0.1, "mean of all atoms": 0.03}, "gap_eV": {"r²SCAN+rVV10": 1.11, "HSE06-D3(BJ)": 1.49}, "band_edges_from_the_vacuum_eV": {"r²SCAN+rVV10": {"highest_filled": -5.08, "lowest_empty": -3.97}, "HSE06-D3(BJ)": {"highest_filled": -5.24, "lowest_empty": -3.75}}, "dipole_e_Å": 0.15}, {"state": "the leaving gas", "is": "a molecule of HCl", "lengths_Å": {"Cl160–H159": 1.28}, "stiff_vibrations_per_cm": [2972], "bonded_neighbours_Å": {"H159": "Cl160 1.28", "Cl160": "H159 1.28"}, "loewdin_charges_e": {"H159": 0.28, "Cl160": -0.19, "mean of all atoms": 0.05}, "homo_lumo_gap_eV": {"r²SCAN+rVV10": 7.77, "HSE06-D3(BJ)": 8.29}}]}, "structures": {"about": "Positions in Å of the reacting groups and the atoms that hold them, with the vacuum along +z. The slab is periodic in its plane, so two bonded atoms may be printed a cell apart. The minima and saddles are r²SCAN+rVV10's.", "the path's start": "Ge11 8.77 8.00 15.26; Ge12 11.28 8.00 15.33; Ge23 8.11 5.97 14.06; Ge24 11.89 6.00 14.07; Ge27 8.11 10.03 14.06; Ge28 11.89 10.01 14.07; H159 11.76 8.00 16.79; Cl160 8.00 8.00 17.31", "the surface after the step": "Ge11 9.09 8.00 14.97; Ge12 11.47 8.00 15.73; Ge23 8.10 5.96 14.08; Ge24 11.89 6.10 14.13; Ge27 8.10 10.04 14.08; Ge28 11.89 9.91 14.13"}, "notes_on_the_results": {"doubts": ["Another proposed path, which might be lower, came to nothing in DFT. The path has a hump, at which no saddle was found."]}, "run_times": ["relaxations with the learned potential PET-MAD and D3(BJ) (160 atoms): 22 s on 8 vCPUs (AMD EPYC).", "search for the step's paths with the learned potential PET-MAD and D3(BJ) (160 atoms): 1,829 s on 16 vCPUs (AMD EPYC).", "r²SCAN+rVV10 relaxation in our DFT code, with the learned potential PET-MAD choosing the steps, 4 runs (158 to 160 atoms): 95 to 154 s each on 16 vCPUs (AMD EPYC).", "r²SCAN+rVV10 single point in our DFT code, with a search for lower electronic states, 7 runs (158 to 160 atoms): 195 to 765 s each on 16 vCPUs (AMD EPYC, Intel Xeon).", "r²SCAN+rVV10 search for saddles and their ends in our DFT code, with the learned potential PET-MAD choosing the steps (160 atoms): 22,723 s on 16 vCPUs (AMD EPYC).", "r²SCAN+rVV10 relaxation of a molecule in our DFT code, with the learned potential PET-MAD choosing the steps (2 atoms): 17 s on 8 vCPUs (AMD EPYC).", "r²SCAN+rVV10 single point of a molecule in our DFT code, with a search for lower electronic states (2 atoms): 17 s on 8 vCPUs (AMD EPYC).", "rev-vdW-DF2 single point of a molecule in our DFT code, with a search for lower electronic states (2 atoms): 18 s on 8 vCPUs (AMD EPYC).", "RPBE single point of a molecule in our DFT code, with a search for lower electronic states (2 atoms): 10 s on 8 vCPUs (AMD EPYC).", "HSE06-D3(BJ) single point of a molecule in our DFT code, with a search for lower electronic states (2 atoms): 16 s on 8 vCPUs (AMD EPYC).", "rev-vdW-DF2 single point in our DFT code, with a search for lower electronic states, 2 runs (158 to 160 atoms): 184 to 228 s each on 16 vCPUs (AMD EPYC, Intel Xeon).", "RPBE single point in our DFT code, with a search for lower electronic states, 2 runs (158 to 160 atoms): 221 to 244 s each on 16 vCPUs (AMD EPYC).", "HSE06-D3(BJ) single point in our DFT code, with a search for lower electronic states, 2 runs (158 to 160 atoms): 36 to 44 s each on one H200.", "r²SCAN+rVV10 force constants by finite differences in our DFT code, 2 runs (158 to 160 atoms): 1,140 to 1,486 s each on 16 vCPUs (AMD EPYC).", "r²SCAN+rVV10 force constants by finite differences in our DFT code (2 atoms): 32 s on 8 vCPUs (AMD EPYC).", "single points of a molecule or a capped cluster in HSE06-D3(BJ), ωB97M-V, r²SCAN+rVV10, in a triple-zeta basis, in our DFT code (23 atoms): 19 s on 16 vCPUs (AMD EPYC).", "single points of a molecule or a capped cluster in HSE06-D3(BJ), ωB97M-V, r²SCAN+rVV10, in a triple-zeta basis, in our DFT code, 2 runs (2 to 21 atoms): 5 to 28 s each on 8 vCPUs (AMD EPYC)."]}